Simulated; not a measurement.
{"formula": "La3Cu4Ge2", "space_group": "C2/m", "property": "orbital make-up of the electronic states", "method": {"name": "r²SCAN, with Löwdin's projections of the states", "program": "our DFT code", "known_error": "In our tests on 61 crystals, our DFT code and VASP agreed within 0.05 eV on a centre and 1 point on a share nine times in ten, but another choice of orbitals often changes a share by 10 to 60% of itself, and typically moves a centre by 0.1 eV, or by 0.3 for an early metal's d and 0.7 for a metal's p."}, "notes": ["Our DFT code projects the states on free atoms' orbitals, made orthogonal by Löwdin's method, and our own script averages over energy, so counts and shares are approximate.", "A shell's centre is the mean energy of the middle 80% of its filled states, over all its element's atoms, and its marks are the means around their 10% and 90% points. Its count includes its share of the bonds, so a formally empty shell has one too.", "Energies are from the Fermi level, and states are counted down to −12 eV, or −17 for La 5d, Ge 4s and Ge 4p. A shell may have gaps between its marks, so its centre is a mean and needn't be a level. Weight in a distant band can pull a mark far out, and the centre too.", "Densities of states are of both spins, and are converged to about 5%, except beside narrow peaks and in dips. Those at the Fermi level are averaged over about 0.1 eV, so beside a steep edge they take in its tail.", "The rest of the states lies in shells that aren't named, such as most elements' outer s, or in no orbital, as between the atoms. Most metals' empty p shells aren't projected on, so their neighbours' counts and shares take in part of that weight.", "The d shell of La is wide enough to take in part of the neighbours' states, so its weight in the filled states and at the Fermi level can be too high.", "The f shell of La is empty in the free atom, so its count is mixed in from other states, and its weight in the filled states and at the Fermi level depends much on the projection."], "values": {"filled_shells": {"La 5d": {"electrons_per_atom": 2.1, "centre_eV": -2.32, "lower_mark_eV": -6.1, "upper_mark_eV": -0.4}, "La 4f": {"electrons_per_atom": 0.2, "centre_eV": -1.6, "lower_mark_eV": -4.0, "upper_mark_eV": -0.3}, "Cu 3d": {"electrons_per_atom": 9.7, "centre_eV": -3.11, "lower_mark_eV": -3.7, "upper_mark_eV": -2.3}, "Ge 4s": {"electrons_per_atom": 1.4, "centre_eV": -8.39, "lower_mark_eV": -8.9, "upper_mark_eV": -4.6}, "Ge 4p": {"electrons_per_atom": 3.3, "centre_eV": -2.08, "lower_mark_eV": -4.3, "upper_mark_eV": -0.5}}, "states_at_the_fermi_level_per_eV_per_atom": 0.33, "mean_states_per_eV_per_atom_in_ranges_from_the_fermi_level": {"−1.5 to 0 eV": 0.64, "−0.3 to 0 eV": 0.34, "0 to 0.3 eV": 0.42, "0 to 1.5 eV": 0.64}, "shares_at_the_fermi_level_percent": {"La 5d": 49, "Ge 4p": 17, "Cu 3d": 7, "La 4f": 6, "Ge 4s": 1, "the rest": 21}, "states_at_the_fermi_level_per_eV_per_atom_of_its_element": {"La 5d": 0.48, "La 4f": 0.06, "Cu 3d": 0.049, "Ge 4s": 0.011, "Ge 4p": 0.25}}, "structure": {"cell": {"a": 11.008, "b": 4.283, "c": 8.609, "beta": 105.96}, "sites": [["La", "2a", 0, 0, 0], ["La", "4i", 0.3354, 0, 0.3351], ["Cu", "4i", 0.0558, 0, 0.3905], ["Cu", "4i", 0.2804, 0, 0.944], ["Ge", "4i", 0.3908, 0, 0.7223]], "relaxed_in": "r²SCAN", "starting_structure": "a calculated one from the Alexandria database"}, "ground_state": {"method": "r²SCAN", "program": "our DFT code", "energy_above_hull_meV_per_atom": 37, "magnetic_order": "none"}, "notes_on_the_results": {"notes": ["Within 1.5 eV of the Fermi level the density of states, per eV and atom and averaged over about 0.1 eV, is highest (0.98) at +0.50 eV. It stays above half of that from +0.23 to +1.18 eV. Within 1.5 eV of the Fermi level it is lowest (0.32) at +0.05 eV."]}, "run_times": {"this_property": ["Our DFT code, r²SCAN single point with density of states (9 atoms, 405 k-points, 2,312-point k-mesh for the density of states): 50 s on 16 vCPUs (AMD EPYC)."]}}